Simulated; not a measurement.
{"material": "amorphous Ca₀.₇Y₀.₃O₀.₈₄N₀.₂₁ on GaN", "family": "amorphous insulators on GaN and silicon carbide", "design": {"channel": "GaN", "host": "Ca", "guest": "Y", "share": 0.3, "nitrogen": 0.2}, "what": "one periodic stack of amorphous Ca₀.₇Y₀.₃O₀.₈₄N₀.₂₁ and GaN(0001), with two interfaces", "formula": "Ca39Ga120Y17H18N133O54", "method": "Quenched from the melt with the learned potential PET-MAD, and partly relaxed in r²SCAN with the channel's inner planes held. The barriers use this stack's line-up, HSE06 edges for the channel, and dielectric-dependent PBE0 edges for the vibrating glass. The channel is two mirrored halves, whose backs are capped with hydrogen and face each other across a gap.", "check_against_measurements": {"summary": "Barriers for holes were compared with 18 photoemission values from three groups, mostly of simple oxides on GaN. A change of insulator within one group's values was 0.63 eV off, against 1.03 eV for predicting no change, but among the metal oxides alone it was hardly better than predicting no change. Barriers for electrons failed the same check (1.6 eV off, no better than no change), and oxynitrides, the interface's own dipole and the other properties are unchecked.", "properties": {"barrier for holes": {"bar": "missed, with an error in a change of 0.63 eV, where 0.5 was allowed and predicting no change gives 1.03", "least_change_taken_as_resolved": "0.65 eV"}}, "failed": {"barrier for electrons": "an error in a change of 1.63 eV, against a bar of 0.50 and 1.60 for predicting no change"}}, "known_limit": "Against 12 measured cases on GaN and SiC, ten of this method's conduction edges were within about 0.8 eV, as often high as low. MgO's was about 3 eV too low, and that of an oxide of Al and Ti 1.5 eV too high. So a change in the barrier for electrons between insulators was no better than predicting none.", "caveats": ["By our own rule, a cell is partly crystallised if its cations' strongest Bragg peak is over half a perfect crystal's. Glassy ones have 0.15 to 0.4 of it, and some lie between.", "The hybrid's gaps of these glasses can miss those of real films by about 2 eV either way. Silica's is 9.9 eV against a measured 8.9 (Afanas'ev and Stesmans, 2000), and MgO's barriers on GaN are 2.3 eV for holes and 0.1 for electrons, against a measured 1.2 and 2.8 (Supardan and colleagues, 2019)."], "quench_ps": 14.1, "partly_crystallised": false, "strongest_bragg_peak_of_the_cations": 0.452, "barriers_ev": {"electrons": 0.69, "holes": -0.889}, "r2scan_gap_at_one_k_point_ev": 0.986, "largest_force_left_ev_angstrom": 0.163, "structure_from_learned_potential": {"lattice_angstrom": [[9.567, 5.524, 0.0], [-9.567, 5.524, 0.0], [0.0, 0.0, 53.729]], "sites_fractional": [["Ga", 0.9894, 0.4904, 0.5242], ["Ga", 0.178, 0.8344, 0.5243], ["Ga", 0.9901, 0.0157, 0.5233], ["Ga", 0.1783, 0.3456, 0.524], ["Ga", 0.3307, 0.6647, 0.5135], ["Ga", 0.321, 0.1566, 0.5227], ["Ga", 0.5123, 0.5015, 0.525], ["Ga", 0.6584, 0.8262, 0.5231], ["Ga", 0.5097, 0.0096, 0.5227], ["Ga", 0.6689, 0.3349, 0.5154], ["Ga", 0.85, 0.6859, 0.5237], ["Ga", 0.8511, 0.1599, 0.5233], ["N", 0.1578, 0.6586, 0.5103], ["N", 0.3397, 0.0015, 0.5106], ["N", 0.1658, 0.1741, 0.5106], ["N", 0.3479, 0.5052, 0.5097], ["N", 0.4975, 0.8368, 0.51], ["N", 0.4952, 0.3267, 0.5111], ["N", 0.6733, 0.6674, 0.5113], ["N", 0.8194, 0.9869, 0.5079], ["N", 0.6822, 0.1724, 0.5106], ["N", 0.8343, 0.5082, 0.5106], ["N", 0.0166, 0.8516, 0.5115], ["N", 0.0063, 0.3359, 0.5109], ["Ga", 0.1626, 0.666, 0.4733], ["Ga", 0.3336, 0.9999, 0.4742], ["Ga", 0.1656, 0.167, 0.4743], ["Ga", 0.3348, 0.4973, 0.4731], ["Ga", 0.5031, 0.8363, 0.4731], ["Ga", 0.4971, 0.3325, 0.4737], ["Ga", 0.6678, 0.6671, 0.4747], ["Ga", 0.8322, 0.9983, 0.4729], ["Ga", 0.6693, 0.1655, 0.4735], ["Ga", 0.8357, 0.5036, 0.4735], ["Ga", 0.0027, 0.8371, 0.4749], ["Ga", 0.0009, 0.3336, 0.4745], ["N", 0.0, 0.5, 0.462], ["N", 0.1667, 0.8333, 0.462], ["N", 0.0, 0.0, 0.462], ["N", 0.1667, 0.3333, 0.462], ["N", 0.3333, 0.6667, 0.462], ["N", 0.3333, 0.1667, 0.462], ["N", 0.5, 0.5, 0.462], ["N", 0.6667, 0.8333, 0.462], ["N", 0.5, 0.0, 0.462], ["N", 0.6667, 0.3333, 0.462], ["N", 0.8333, 0.6667, 0.462], ["N", 0.8333, 0.1667, 0.462], ["Ga", 0.0, 0.5, 0.4255], ["Ga", 0.1667, 0.8333, 0.4255], ["Ga", 0.0, 0.0, 0.4255], ["Ga", 0.1667, 0.3333, 0.4255], ["Ga", 0.3333, 0.6667, 0.4255], ["Ga", 0.3333, 0.1667, 0.4255], ["Ga", 0.5, 0.5, 0.4255], ["Ga", 0.6667, 0.8333, 0.4255], ["Ga", 0.5, 0.0, 0.4255], ["Ga", 0.6667, 0.3333, 0.4255], ["Ga", 0.8333, 0.6667, 0.4255], ["Ga", 0.8333, 0.1667, 0.4255], ["N", 0.1667, 0.6667, 0.4136], ["N", 0.3333, 1.0, 0.4136], ["N", 0.1667, 0.1667, 0.4136], ["N", 0.3333, 0.5, 0.4136], ["N", 0.5, 0.8333, 0.4136], ["N", 0.5, 0.3333, 0.4136], ["N", 0.6667, 0.6667, 0.4136], ["N", 0.8333, 1.0, 0.4136], ["N", 0.6667, 0.1667, 0.4136], ["N", 0.8333, 0.5, 0.4136], ["N", 0.0, 0.8333, 0.4136], ["N", 1.0, 0.3333, 0.4136], ["Ga", 0.1667, 0.6667, 0.3772], ["Ga", 0.3333, 1.0, 0.3772], ["Ga", 0.1667, 0.1667, 0.3772], ["Ga", 0.3333, 0.5, 0.3772], ["Ga", 0.5, 0.8333, 0.3772], ["Ga", 0.5, 0.3333, 0.3772], ["Ga", 0.6667, 0.6667, 0.3772], ["Ga", 0.8333, 1.0, 0.3772], ["Ga", 0.6667, 0.1667, 0.3772], ["Ga", 0.8333, 0.5, 0.3772], ["Ga", 0.0, 0.8333, 0.3772], ["Ga", 1.0, 0.3333, 0.3772], ["N", 0.0, 0.5, 0.3653], ["N", 0.1667, 0.8333, 0.3653], ["N", 0.0, 0.0, 0.3653], ["N", 0.1667, 0.3333, 0.3653], ["N", 0.3333, 0.6667, 0.3653], ["N", 0.3333, 0.1667, 0.3653], ["N", 0.5, 0.5, 0.3653], ["N", 0.6667, 0.8333, 0.3653], ["N", 0.5, 0.0, 0.3653], ["N", 0.6667, 0.3333, 0.3653], ["N", 0.8333, 0.6667, 0.3653], ["N", 0.8333, 0.1667, 0.3653], ["Ga", 0.0, 0.5, 0.3289], ["Ga", 0.1667, 0.8333, 0.3289], ["Ga", 0.0, 0.0, 0.3289], ["Ga", 0.1667, 0.3333, 0.3289], ["Ga", 0.3333, 0.6667, 0.3289], ["Ga", 0.3333, 0.1667, 0.3289], ["Ga", 0.5, 0.5, 0.3289], ["Ga", 0.6667, 0.8333, 0.3289], ["Ga", 0.5, 0.0, 0.3289], ["Ga", 0.6667, 0.3333, 0.3289], ["Ga", 0.8333, 0.6667, 0.3289], ["Ga", 0.8333, 0.1667, 0.3289], ["N", 0.1667, 0.6667, 0.3169], ["N", 0.3333, 1.0, 0.3169], ["N", 0.1667, 0.1667, 0.3169], ["N", 0.3333, 0.5, 0.3169], ["N", 0.5, 0.8333, 0.3169], ["N", 0.5, 0.3333, 0.3169], ["N", 0.6667, 0.6667, 0.3169], ["N", 0.8333, 1.0, 0.3169], ["N", 0.6667, 0.1667, 0.3169], ["N", 0.8333, 0.5, 0.3169], ["N", 0.0, 0.8333, 0.3169], ["N", 1.0, 0.3333, 0.3169], ["H", 0.3333, 1.0, 0.298], ["H", 0.1667, 0.1667, 0.298], ["H", 0.3333, 0.5, 0.298], ["H", 0.5, 0.8333, 0.298], ["H", 0.6667, 0.6667, 0.298], ["H", 0.6667, 0.1667, 0.298], ["H", 0.8333, 0.5, 0.298], ["H", 0.0, 0.8333, 0.298], ["H", 1.0, 0.3333, 0.298], ["Ga", 0.0077, 0.4956, 0.9977], ["Ga", 0.1469, 0.8222, 0.9981], ["Ga", 0.0074, 0.0145, 0.0006], ["Ga", 0.1715, 0.3372, 0.0082], ["Ga", 0.3367, 0.6836, 0.9944], ["Ga", 0.3401, 0.1596, 0.9989], ["Ga", 0.4879, 0.4913, 0.9986], ["Ga", 0.6751, 0.8264, 0.9973], ["Ga", 0.501, 0.9967, 0.0073], ["Ga", 0.6711, 0.3399, 0.9974], ["Ga", 0.8618, 0.6811, 0.9977], ["Ga", 0.8217, 0.1591, 0.9985], ["N", 0.1665, 0.6659, 0.0107], ["N", 0.3264, 0.9874, 0.012], ["N", 0.1805, 0.1729, 0.0131], ["N", 0.3341, 0.5124, 0.0121], ["N", 0.5098, 0.8321, 0.0115], ["N", 0.501, 0.3314, 0.0108], ["N", 0.6704, 0.6567, 0.0093], ["N", 0.8319, 0.9993, 0.0111], ["N", 0.6643, 0.1712, 0.0125], ["N", 0.8425, 0.5027, 0.0101], ["N", 0.0025, 0.8488, 0.0143], ["N", 0.9949, 0.3242, 0.0118], ["Ga", 0.1673, 0.6667, 0.0471], ["Ga", 0.3297, 0.9977, 0.0487], ["Ga", 0.168, 0.1648, 0.0494], ["Ga", 0.3367, 0.505, 0.0487], ["Ga", 0.5011, 0.8299, 0.0483], ["Ga", 0.5006, 0.3333, 0.0474], ["Ga", 0.6683, 0.6653, 0.0467], ["Ga", 0.8325, 0.9991, 0.0476], ["Ga", 0.6683, 0.1696, 0.0489], ["Ga", 0.8348, 0.5011, 0.0471], ["Ga", 0.9999, 0.8344, 0.0492], ["Ga", 0.9968, 0.3326, 0.0487], ["N", 0.0, 0.5, 0.0603], ["N", 0.1667, 0.8333, 0.0603], ["N", 0.0, 0.0, 0.0603], ["N", 0.1667, 0.3333, 0.0603], ["N", 0.3333, 0.6667, 0.0603], ["N", 0.3333, 0.1667, 0.0603], ["N", 0.5, 0.5, 0.0603], ["N", 0.6667, 0.8333, 0.0603], ["N", 0.5, 0.0, 0.0603], ["N", 0.6667, 0.3333, 0.0603], ["N", 0.8333, 0.6667, 0.0603], ["N", 0.8333, 0.1667, 0.0603], ["Ga", 0.0, 0.5, 0.0967], ["Ga", 0.1667, 0.8333, 0.0967], ["Ga", 0.0, 0.0, 0.0967], ["Ga", 0.1667, 0.3333, 0.0967], ["Ga", 0.3333, 0.6667, 0.0967], ["Ga", 0.3333, 0.1667, 0.0967], ["Ga", 0.5, 0.5, 0.0967], ["Ga", 0.6667, 0.8333, 0.0967], ["Ga", 0.5, 0.0, 0.0967], ["Ga", 0.6667, 0.3333, 0.0967], ["Ga", 0.8333, 0.6667, 0.0967], ["Ga", 0.8333, 0.1667, 0.0967], ["N", 0.1667, 0.6667, 0.1086], ["N", 0.3333, 1.0, 0.1086], ["N", 0.1667, 0.1667, 0.1086], ["N", 0.3333, 0.5, 0.1086], ["N", 0.5, 0.8333, 0.1086], ["N", 0.5, 0.3333, 0.1086], ["N", 0.6667, 0.6667, 0.1086], ["N", 0.8333, 1.0, 0.1086], ["N", 0.6667, 0.1667, 0.1086], ["N", 0.8333, 0.5, 0.1086], ["N", 0.0, 0.8333, 0.1086], ["N", 1.0, 0.3333, 0.1086], ["Ga", 0.1667, 0.6667, 0.145], ["Ga", 0.3333, 1.0, 0.145], ["Ga", 0.1667, 0.1667, 0.145], ["Ga", 0.3333, 0.5, 0.145], ["Ga", 0.5, 0.8333, 0.145], ["Ga", 0.5, 0.3333, 0.145], ["Ga", 0.6667, 0.6667, 0.145], ["Ga", 0.8333, 1.0, 0.145], ["Ga", 0.6667, 0.1667, 0.145], ["Ga", 0.8333, 0.5, 0.145], ["Ga", 0.0, 0.8333, 0.145], ["Ga", 1.0, 0.3333, 0.145], ["N", 0.0, 0.5, 0.1569], ["N", 0.1667, 0.8333, 0.1569], ["N", 0.0, 0.0, 0.1569], ["N", 0.1667, 0.3333, 0.1569], ["N", 0.3333, 0.6667, 0.1569], ["N", 0.3333, 0.1667, 0.1569], ["N", 0.5, 0.5, 0.1569], ["N", 0.6667, 0.8333, 0.1569], ["N", 0.5, 0.0, 0.1569], ["N", 0.6667, 0.3333, 0.1569], ["N", 0.8333, 0.6667, 0.1569], ["N", 0.8333, 0.1667, 0.1569], ["Ga", 0.0, 0.5, 0.1934], ["Ga", 0.1667, 0.8333, 0.1934], ["Ga", 0.0, 0.0, 0.1934], ["Ga", 0.1667, 0.3333, 0.1934], ["Ga", 0.3333, 0.6667, 0.1934], ["Ga", 0.3333, 0.1667, 0.1934], ["Ga", 0.5, 0.5, 0.1934], ["Ga", 0.6667, 0.8333, 0.1934], ["Ga", 0.5, 0.0, 0.1934], ["Ga", 0.6667, 0.3333, 0.1934], ["Ga", 0.8333, 0.6667, 0.1934], ["Ga", 0.8333, 0.1667, 0.1934], ["N", 0.1667, 0.6667, 0.2053], ["N", 0.3333, 1.0, 0.2053], ["N", 0.1667, 0.1667, 0.2053], ["N", 0.3333, 0.5, 0.2053], ["N", 0.5, 0.8333, 0.2053], ["N", 0.5, 0.3333, 0.2053], ["N", 0.6667, 0.6667, 0.2053], ["N", 0.8333, 1.0, 0.2053], ["N", 0.6667, 0.1667, 0.2053], ["N", 0.8333, 0.5, 0.2053], ["N", 0.0, 0.8333, 0.2053], ["N", 1.0, 0.3333, 0.2053], ["H", 0.3333, 1.0, 0.2243], ["H", 0.1667, 0.1667, 0.2243], ["H", 0.3333, 0.5, 0.2243], ["H", 0.5, 0.8333, 0.2243], ["H", 0.6667, 0.6667, 0.2243], ["H", 0.6667, 0.1667, 0.2243], ["H", 0.8333, 0.5, 0.2243], ["H", 0.0, 0.8333, 0.2243], ["H", 1.0, 0.3333, 0.2243], ["O", 0.4849, 0.5056, 0.8227], ["O", 0.5464, 0.4862, 0.5582], ["Ca", 0.8061, 0.8652, 0.6801], ["O", 0.0011, 0.0137, 0.7685], ["N", 0.5766, 0.7612, 0.6998], ["Ca", 0.9146, 0.4454, 0.6549], ["Ca", 0.6816, 0.6217, 0.7283], ["Y", 0.6267, 0.2033, 0.8583], ["O", 0.1288, 0.2143, 0.6057], ["O", 0.2748, 0.3137, 0.7641], ["Ca", 0.4841, 0.3282, 0.9435], ["N", 0.9251, 0.1014, 0.5523], ["O", 0.5043, 0.6028, 0.7524], ["O", 0.8978, 0.5329, 0.9213], ["Ca", 0.6064, 0.4457, 0.6311], ["Ca", 0.705, 0.4614, 0.8972], ["Ca", 0.8293, 0.6949, 0.9384], ["Ca", 0.9416, 0.7702, 0.6324], ["Y", 0.4851, 0.565, 0.674], ["O", 0.2738, 0.1182, 0.5566], ["O", 0.9003, 0.7387, 0.5566], ["O", 0.246, 0.1968, 0.9222], ["O", 0.7003, 0.8038, 0.9635], ["O", 0.4146, 0.2318, 0.802], ["O", 0.8124, 0.5736, 0.6057], ["O", 0.2877, 0.7849, 0.7098], ["Ca", 0.353, 0.3209, 0.5772], ["N", 0.435, 0.9534, 0.7718], ["Ca", 0.2349, 0.1028, 0.7752], ["O", 0.9924, 0.1694, 0.7166], ["Y", 0.4992, 0.4551, 0.7827], ["N", 0.805, 0.2019, 0.6036], ["Ca", 0.2729, 0.7914, 0.6292], ["Y", 0.8357, 0.2344, 0.7195], ["Ca", 0.0343, 0.0081, 0.5805], ["N", 0.0161, 0.7611, 0.9687], ["Y", 0.7108, 0.0126, 0.5767], ["O", 0.6451, 0.1243, 0.8206], ["O", 0.1485, 0.901, 0.6047], ["Y", 0.5924, 0.1309, 0.6312], ["O", 0.3818, 0.6732, 0.6493], ["Ca", 0.054, 0.1239, 0.8971], ["Y", 0.4103, 0.6719, 0.7268], ["Ca", 0.1576, 0.306, 0.9489], ["Ca", 0.0266, 0.9872, 0.728], ["Ca", 0.8466, 0.0145, 0.9452], ["N", 0.6122, 0.1042, 0.71], ["Y", 0.4125, 0.0059, 0.7321], ["O", 0.058, 0.0258, 0.6596], ["O", 0.0496, 0.3397, 0.6539], ["Ca", 0.2336, 0.4503, 0.6273], ["O", 0.9695, 0.2315, 0.9236], ["O", 0.6864, 0.3294, 0.6522], ["Ca", 0.3443, 0.0984, 0.8944], ["Ca", 0.5024, 0.6465, 0.9452], ["O", 0.9388, 0.4579, 0.5576], ["Y", 0.9179, 0.1323, 0.6306], ["O", 0.4035, 0.4425, 0.9667], ["O", 0.351, 0.1139, 0.966], ["Ca", 0.7316, 0.3563, 0.5838], ["O", 0.8965, 0.8051, 0.8342], ["N", 0.1795, 0.9067, 0.8069], ["O", 0.0065, 0.6597, 0.7592], ["Y", 0.5339, 0.9336, 0.6816], ["Ca", 0.7984, 0.4504, 0.7694], ["Ca", 0.2059, 0.6098, 0.6791], ["Ca", 0.3844, 0.2956, 0.8404], ["Ca", 0.1368, 0.2529, 0.6833], ["O", 0.0753, 0.6906, 0.6571], ["O", 0.1892, 0.587, 0.5998], ["N", 0.2668, 0.08, 0.7213], ["O", 0.0322, 0.4575, 0.9645], ["O", 0.1792, 0.1192, 0.8635], ["O", 0.5486, 0.0495, 0.5561], ["Y", 0.7019, 0.596, 0.8317], ["Ca", 0.6793, 0.066, 0.7817], ["O", 0.766, 0.1366, 0.9656], ["O", 0.6037, 0.4008, 0.748], ["O", 0.6873, 0.6868, 0.648], ["O", 0.2302, 0.4095, 0.5562], ["O", 0.6773, 0.3473, 0.9633], ["Y", 0.1075, 0.9222, 0.8439], ["Ca", 0.3605, 0.7044, 0.5723], ["O", 0.6108, 0.5471, 0.923], ["N", 0.3982, 0.9937, 0.6555], ["O", 0.4884, 0.8897, 0.602], ["O", 0.2639, 0.9158, 0.9227], ["Ca", 0.0086, 0.6593, 0.7183], ["N", 0.4871, 0.2185, 0.6036], ["Ca", 0.0504, 0.2338, 0.7602], ["O", 0.5571, 0.4618, 0.6979], ["Ca", 0.438, 0.973, 0.9485], ["O", 0.9543, 0.9228, 0.9204], ["O", 0.8488, 0.2553, 0.7602], ["O", 0.3792, 0.3832, 0.6447], ["Ca", 0.0325, 0.3363, 0.5778], ["O", 0.9005, 0.7798, 0.7092], ["O", 0.5867, 0.2219, 0.9002], ["Ca", 0.9354, 0.8001, 0.7896], ["Ca", 0.7147, 0.6821, 0.5776], ["Y", 0.368, 0.0186, 0.5799], ["O", 0.8953, 0.4354, 0.7], ["Y", 0.8485, 0.3343, 0.9413], ["Ca", 0.125, 0.668, 0.9417], ["Y", 0.6073, 0.8163, 0.6291], ["N", 0.709, 0.9966, 0.6526], ["O", 0.4092, 0.0875, 0.8526], ["O", 0.8059, 0.9086, 0.6035], ["Ca", 0.6328, 0.3159, 0.6928], ["Ca", 0.269, 0.1414, 0.6317], ["Ca", 0.3911, 0.3342, 0.7283], ["Y", 0.422, 0.0485, 0.8106], ["Ca", 0.034, 0.6688, 0.5801], ["O", 0.2921, 0.4875, 0.7004], ["Ca", 0.2051, 0.9399, 0.681], ["Ca", 0.2084, 0.7624, 0.7801], ["N", 0.7364, 0.5773, 0.7936], ["Y", 0.1408, 0.9883, 0.9446], ["O", 0.043, 0.0897, 0.9683], ["O", 0.236, 0.8095, 0.556], ["O", 0.6085, 0.7973, 0.5569], ["O", 0.6539, 0.4071, 0.8551], ["N", 0.3566, 0.7416, 0.9608]]}, "structure_after_r2scan": {"lattice_angstrom": [[9.567, 5.524, 0.0], [-9.567, 5.524, 0.0], [0.0, 0.0, 53.729]], "sites_fractional": [["Ga", 0.9866, 0.4882, 0.5245], ["Ga", 0.1746, 0.8316, 0.5245], ["Ga", 0.9876, 0.0142, 0.5238], ["Ga", 0.1754, 0.3446, 0.5244], ["Ga", 0.3297, 0.6647, 0.5143], ["Ga", 0.3181, 0.1547, 0.523], ["Ga", 0.5089, 0.4998, 0.5252], ["Ga", 0.6558, 0.8246, 0.5233], ["Ga", 0.5069, 0.0083, 0.523], ["Ga", 0.6676, 0.3343, 0.5163], ["Ga", 0.8468, 0.684, 0.5239], ["Ga", 0.8478, 0.1575, 0.5237], ["N", 0.1561, 0.6568, 0.5104], ["N", 0.3367, 0.9995, 0.5107], ["N", 0.1633, 0.173, 0.5108], ["N", 0.3452, 0.5043, 0.5099], ["N", 0.4961, 0.8366, 0.5099], ["N", 0.4934, 0.3252, 0.5112], ["N", 0.6706, 0.6658, 0.5113], ["N", 0.8176, 0.9854, 0.5079], ["N", 0.6796, 0.1712, 0.5108], ["N", 0.8328, 0.5074, 0.5106], ["N", 0.0139, 0.8497, 0.5117], ["N", 0.0035, 0.3339, 0.511], ["Ga", 0.1624, 0.6656, 0.4736], ["Ga", 0.3334, 0.9997, 0.4745], ["Ga", 0.1652, 0.1671, 0.4746], ["Ga", 0.3346, 0.4975, 0.4735], ["Ga", 0.5027, 0.8362, 0.4734], ["Ga", 0.4969, 0.3322, 0.474], ["Ga", 0.6677, 0.6669, 0.4749], ["Ga", 0.8319, 0.998, 0.4731], ["Ga", 0.6693, 0.1656, 0.4739], ["Ga", 0.8353, 0.5035, 0.4738], ["Ga", 0.0025, 0.8371, 0.4752], ["Ga", 0.0006, 0.3333, 0.4748], ["N", 0.0, 0.5, 0.462], ["N", 0.1667, 0.8333, 0.462], ["N", 0.0, 0.0, 0.462], ["N", 0.1667, 0.3333, 0.462], ["N", 0.3333, 0.6667, 0.462], ["N", 0.3333, 0.1667, 0.462], ["N", 0.5, 0.5, 0.462], ["N", 0.6667, 0.8333, 0.462], ["N", 0.5, 0.0, 0.462], ["N", 0.6667, 0.3333, 0.462], ["N", 0.8333, 0.6667, 0.462], ["N", 0.8333, 0.1667, 0.462], ["Ga", 0.0, 0.5, 0.4255], ["Ga", 0.1667, 0.8333, 0.4255], ["Ga", 0.0, 0.0, 0.4255], ["Ga", 0.1667, 0.3333, 0.4255], ["Ga", 0.3333, 0.6667, 0.4255], ["Ga", 0.3333, 0.1667, 0.4255], ["Ga", 0.5, 0.5, 0.4255], ["Ga", 0.6667, 0.8333, 0.4255], ["Ga", 0.5, 0.0, 0.4255], ["Ga", 0.6667, 0.3333, 0.4255], ["Ga", 0.8333, 0.6667, 0.4255], ["Ga", 0.8333, 0.1667, 0.4255], ["N", 0.1667, 0.6667, 0.4136], ["N", 0.3333, 1.0, 0.4136], ["N", 0.1667, 0.1667, 0.4136], ["N", 0.3333, 0.5, 0.4136], ["N", 0.5, 0.8333, 0.4136], ["N", 0.5, 0.3333, 0.4136], ["N", 0.6667, 0.6667, 0.4136], ["N", 0.8333, 1.0, 0.4136], ["N", 0.6667, 0.1667, 0.4136], ["N", 0.8333, 0.5, 0.4136], ["N", 0.0, 0.8333, 0.4136], ["N", 1.0, 0.3333, 0.4136], ["Ga", 0.1667, 0.6667, 0.3772], ["Ga", 0.3333, 1.0, 0.3772], ["Ga", 0.1667, 0.1667, 0.3772], ["Ga", 0.3333, 0.5, 0.3772], ["Ga", 0.5, 0.8333, 0.3772], ["Ga", 0.5, 0.3333, 0.3772], ["Ga", 0.6667, 0.6667, 0.3772], ["Ga", 0.8333, 1.0, 0.3772], ["Ga", 0.6667, 0.1667, 0.3772], ["Ga", 0.8333, 0.5, 0.3772], ["Ga", 0.0, 0.8333, 0.3772], ["Ga", 1.0, 0.3333, 0.3772], ["N", 0.0, 0.5, 0.3653], ["N", 0.1667, 0.8333, 0.3653], ["N", 0.0, 0.0, 0.3653], ["N", 0.1667, 0.3333, 0.3653], ["N", 0.3333, 0.6667, 0.3653], ["N", 0.3333, 0.1667, 0.3653], ["N", 0.5, 0.5, 0.3653], ["N", 0.6667, 0.8333, 0.3653], ["N", 0.5, 0.0, 0.3653], ["N", 0.6667, 0.3333, 0.3653], ["N", 0.8333, 0.6667, 0.3653], ["N", 0.8333, 0.1667, 0.3653], ["Ga", 0.0, 0.5, 0.3289], ["Ga", 0.1667, 0.8333, 0.3289], ["Ga", 0.0, 0.0, 0.3289], ["Ga", 0.1667, 0.3333, 0.3289], ["Ga", 0.3333, 0.6667, 0.3289], ["Ga", 0.3333, 0.1667, 0.3289], ["Ga", 0.5, 0.5, 0.3289], ["Ga", 0.6667, 0.8333, 0.3289], ["Ga", 0.5, 0.0, 0.3289], ["Ga", 0.6667, 0.3333, 0.3289], ["Ga", 0.8333, 0.6667, 0.3289], ["Ga", 0.8333, 0.1667, 0.3289], ["N", 0.1667, 0.6667, 0.3169], ["N", 0.3333, 1.0, 0.3169], ["N", 0.1667, 0.1667, 0.3169], ["N", 0.3333, 0.5, 0.3169], ["N", 0.5, 0.8333, 0.3169], ["N", 0.5, 0.3333, 0.3169], ["N", 0.6667, 0.6667, 0.3169], ["N", 0.8333, 1.0, 0.3169], ["N", 0.6667, 0.1667, 0.3169], ["N", 0.8333, 0.5, 0.3169], ["N", 0.0, 0.8333, 0.3169], ["N", 1.0, 0.3333, 0.3169], ["H", 0.3333, 1.0, 0.298], ["H", 0.1667, 0.1667, 0.298], ["H", 0.3333, 0.5, 0.298], ["H", 0.5, 0.8333, 0.298], ["H", 0.6667, 0.6667, 0.298], ["H", 0.6667, 0.1667, 0.298], ["H", 0.8333, 0.5, 0.298], ["H", 0.0, 0.8333, 0.298], ["H", 1.0, 0.3333, 0.298], ["Ga", 0.0054, 0.4948, 0.9977], ["Ga", 0.1447, 0.8216, 0.9981], ["Ga", 0.005, 0.0142, 0.0007], ["Ga", 0.1711, 0.337, 0.0077], ["Ga", 0.3337, 0.6832, 0.9944], ["Ga", 0.3381, 0.1588, 0.999], ["Ga", 0.4862, 0.491, 0.9987], ["Ga", 0.6723, 0.8258, 0.9975], ["Ga", 0.5, 0.9966, 0.0069], ["Ga", 0.6689, 0.3395, 0.9976], ["Ga", 0.8601, 0.6808, 0.9976], ["Ga", 0.8204, 0.1595, 0.9987], ["N", 0.1641, 0.6654, 0.0108], ["N", 0.3253, 0.9869, 0.0119], ["N", 0.1788, 0.1722, 0.013], ["N", 0.3328, 0.5122, 0.0122], ["N", 0.5076, 0.8318, 0.0114], ["N", 0.4989, 0.3309, 0.011], ["N", 0.6692, 0.6565, 0.0094], ["N", 0.8299, 0.9988, 0.0113], ["N", 0.6628, 0.1712, 0.0126], ["N", 0.841, 0.5026, 0.0102], ["N", 0.0009, 0.8486, 0.0143], ["N", 0.9946, 0.3241, 0.0118], ["Ga", 0.1669, 0.6666, 0.0471], ["Ga", 0.3296, 0.9975, 0.0485], ["Ga", 0.168, 0.165, 0.0492], ["Ga", 0.3362, 0.5048, 0.0485], ["Ga", 0.5009, 0.8301, 0.0481], ["Ga", 0.5003, 0.3333, 0.0474], ["Ga", 0.6682, 0.665, 0.0466], ["Ga", 0.8322, 0.999, 0.0476], ["Ga", 0.6678, 0.1695, 0.0488], ["Ga", 0.8347, 0.5011, 0.047], ["Ga", 0.9997, 0.8345, 0.0491], ["Ga", 0.997, 0.3327, 0.0486], ["N", 0.0, 0.5, 0.0603], ["N", 0.1667, 0.8333, 0.0603], ["N", 0.0, 0.0, 0.0603], ["N", 0.1667, 0.3333, 0.0603], ["N", 0.3333, 0.6667, 0.0603], ["N", 0.3333, 0.1667, 0.0603], ["N", 0.5, 0.5, 0.0603], ["N", 0.6667, 0.8333, 0.0603], ["N", 0.5, 0.0, 0.0603], ["N", 0.6667, 0.3333, 0.0603], ["N", 0.8333, 0.6667, 0.0603], ["N", 0.8333, 0.1667, 0.0603], ["Ga", 0.0, 0.5, 0.0967], ["Ga", 0.1667, 0.8333, 0.0967], ["Ga", 0.0, 0.0, 0.0967], ["Ga", 0.1667, 0.3333, 0.0967], ["Ga", 0.3333, 0.6667, 0.0967], ["Ga", 0.3333, 0.1667, 0.0967], ["Ga", 0.5, 0.5, 0.0967], ["Ga", 0.6667, 0.8333, 0.0967], ["Ga", 0.5, 0.0, 0.0967], ["Ga", 0.6667, 0.3333, 0.0967], ["Ga", 0.8333, 0.6667, 0.0967], ["Ga", 0.8333, 0.1667, 0.0967], ["N", 0.1667, 0.6667, 0.1086], ["N", 0.3333, 1.0, 0.1086], ["N", 0.1667, 0.1667, 0.1086], ["N", 0.3333, 0.5, 0.1086], ["N", 0.5, 0.8333, 0.1086], ["N", 0.5, 0.3333, 0.1086], ["N", 0.6667, 0.6667, 0.1086], ["N", 0.8333, 1.0, 0.1086], ["N", 0.6667, 0.1667, 0.1086], ["N", 0.8333, 0.5, 0.1086], ["N", 0.0, 0.8333, 0.1086], ["N", 1.0, 0.3333, 0.1086], ["Ga", 0.1667, 0.6667, 0.145], ["Ga", 0.3333, 1.0, 0.145], ["Ga", 0.1667, 0.1667, 0.145], ["Ga", 0.3333, 0.5, 0.145], ["Ga", 0.5, 0.8333, 0.145], ["Ga", 0.5, 0.3333, 0.145], ["Ga", 0.6667, 0.6667, 0.145], ["Ga", 0.8333, 1.0, 0.145], ["Ga", 0.6667, 0.1667, 0.145], ["Ga", 0.8333, 0.5, 0.145], ["Ga", 0.0, 0.8333, 0.145], ["Ga", 1.0, 0.3333, 0.145], ["N", 0.0, 0.5, 0.1569], ["N", 0.1667, 0.8333, 0.1569], ["N", 0.0, 0.0, 0.1569], ["N", 0.1667, 0.3333, 0.1569], ["N", 0.3333, 0.6667, 0.1569], ["N", 0.3333, 0.1667, 0.1569], ["N", 0.5, 0.5, 0.1569], ["N", 0.6667, 0.8333, 0.1569], ["N", 0.5, 0.0, 0.1569], ["N", 0.6667, 0.3333, 0.1569], ["N", 0.8333, 0.6667, 0.1569], ["N", 0.8333, 0.1667, 0.1569], ["Ga", 0.0, 0.5, 0.1934], ["Ga", 0.1667, 0.8333, 0.1934], ["Ga", 0.0, 0.0, 0.1934], ["Ga", 0.1667, 0.3333, 0.1934], ["Ga", 0.3333, 0.6667, 0.1934], ["Ga", 0.3333, 0.1667, 0.1934], ["Ga", 0.5, 0.5, 0.1934], ["Ga", 0.6667, 0.8333, 0.1934], ["Ga", 0.5, 0.0, 0.1934], ["Ga", 0.6667, 0.3333, 0.1934], ["Ga", 0.8333, 0.6667, 0.1934], ["Ga", 0.8333, 0.1667, 0.1934], ["N", 0.1667, 0.6667, 0.2053], ["N", 0.3333, 1.0, 0.2053], ["N", 0.1667, 0.1667, 0.2053], ["N", 0.3333, 0.5, 0.2053], ["N", 0.5, 0.8333, 0.2053], ["N", 0.5, 0.3333, 0.2053], ["N", 0.6667, 0.6667, 0.2053], ["N", 0.8333, 1.0, 0.2053], ["N", 0.6667, 0.1667, 0.2053], ["N", 0.8333, 0.5, 0.2053], ["N", 0.0, 0.8333, 0.2053], ["N", 1.0, 0.3333, 0.2053], ["H", 0.3333, 1.0, 0.2243], ["H", 0.1667, 0.1667, 0.2243], ["H", 0.3333, 0.5, 0.2243], ["H", 0.5, 0.8333, 0.2243], ["H", 0.6667, 0.6667, 0.2243], ["H", 0.6667, 0.1667, 0.2243], ["H", 0.8333, 0.5, 0.2243], ["H", 0.0, 0.8333, 0.2243], ["H", 1.0, 0.3333, 0.2243], ["O", 0.4594, 0.5002, 0.8245], ["O", 0.5367, 0.4808, 0.5584], ["Ca", 0.7849, 0.8511, 0.6809], ["O", 0.9772, 0.0037, 0.7685], ["N", 0.5566, 0.7461, 0.6997], ["Ca", 0.891, 0.4328, 0.6577], ["Ca", 0.6597, 0.5981, 0.7275], ["Y", 0.6134, 0.1982, 0.8575], ["O", 0.115, 0.2056, 0.6057], ["O", 0.2434, 0.3037, 0.7647], ["Ca", 0.4778, 0.3252, 0.9433], ["N", 0.9177, 0.0969, 0.5527], ["O", 0.4845, 0.5868, 0.7516], ["O", 0.8888, 0.5299, 0.9214], ["Ca", 0.5944, 0.4379, 0.6313], ["Ca", 0.6934, 0.4551, 0.8971], ["Ca", 0.8234, 0.6916, 0.938], ["Ca", 0.9238, 0.7659, 0.6329], ["Y", 0.465, 0.5499, 0.6746], ["O", 0.2667, 0.1134, 0.5565], ["O", 0.8925, 0.7352, 0.5568], ["O", 0.2352, 0.1936, 0.9224], ["O", 0.6936, 0.8022, 0.9637], ["O", 0.3899, 0.2278, 0.8037], ["O", 0.7974, 0.5664, 0.6053], ["O", 0.2665, 0.772, 0.7108], ["Ca", 0.3444, 0.3138, 0.5779], ["N", 0.4091, 0.9518, 0.7719], ["Ca", 0.2042, 0.0996, 0.779], ["O", 0.9541, 0.1502, 0.7164], ["Y", 0.48, 0.4505, 0.7839], ["N", 0.7929, 0.1922, 0.6036], ["Ca", 0.255, 0.7797, 0.6304], ["Y", 0.807, 0.2324, 0.7179], ["Ca", 0.0227, 0.0015, 0.5812], ["N", 0.0128, 0.7613, 0.9689], ["Y", 0.6987, 0.004, 0.5776], ["O", 0.6261, 0.1219, 0.82], ["O", 0.1372, 0.8947, 0.6041], ["Y", 0.5766, 0.1172, 0.6308], ["O", 0.3632, 0.663, 0.6502], ["Ca", 0.0429, 0.1202, 0.8973], ["Y", 0.3923, 0.661, 0.7269], ["Ca", 0.1496, 0.3054, 0.9483], ["Ca", 0.0074, 0.9782, 0.7282], ["Ca", 0.8388, 0.0125, 0.9456], ["N", 0.5805, 0.0915, 0.7089], ["Y", 0.3828, 0.9944, 0.7314], ["O", 0.0235, 0.0007, 0.6568], ["O", 0.0308, 0.3249, 0.6544], ["Ca", 0.2155, 0.4395, 0.6286], ["O", 0.9592, 0.2291, 0.9235], ["O", 0.6629, 0.3116, 0.6524], ["Ca", 0.332, 0.0933, 0.8939], ["Ca", 0.4963, 0.6447, 0.9453], ["O", 0.93, 0.4515, 0.5575], ["Y", 0.9017, 0.1182, 0.6316], ["O", 0.3999, 0.4414, 0.967], ["O", 0.3455, 0.1117, 0.9661], ["Ca", 0.7195, 0.3458, 0.5847], ["O", 0.8741, 0.7981, 0.8361], ["N", 0.1572, 0.9018, 0.8082], ["O", 0.9857, 0.6554, 0.7612], ["Y", 0.51, 0.9167, 0.6817], ["Ca", 0.7755, 0.4418, 0.7712], ["Ca", 0.1705, 0.583, 0.6815], ["Ca", 0.3678, 0.2914, 0.8417], ["Ca", 0.1133, 0.2416, 0.6857], ["O", 0.0564, 0.6828, 0.6566], ["O", 0.1747, 0.5777, 0.6003], ["N", 0.2507, 0.082, 0.7154], ["O", 0.0263, 0.4569, 0.9645], ["O", 0.1639, 0.1115, 0.8646], ["O", 0.5425, 0.0477, 0.5563], ["Y", 0.6783, 0.5907, 0.8331], ["Ca", 0.6535, 0.0617, 0.7804], ["O", 0.7633, 0.138, 0.9661], ["O", 0.579, 0.3915, 0.7509], ["O", 0.6674, 0.6733, 0.6484], ["O", 0.2226, 0.4072, 0.5566], ["O", 0.6726, 0.3483, 0.9636], ["Y", 0.0844, 0.9125, 0.8448], ["Ca", 0.3446, 0.6918, 0.5733], ["O", 0.6034, 0.5442, 0.9234], ["N", 0.3816, 0.996, 0.6563], ["O", 0.4746, 0.8827, 0.6023], ["O", 0.2542, 0.9124, 0.9229], ["Ca", 0.0, 0.6546, 0.7203], ["N", 0.4733, 0.2096, 0.6031], ["Ca", 0.0181, 0.2214, 0.7589], ["O", 0.5307, 0.4354, 0.6975], ["Ca", 0.4326, 0.9731, 0.9474], ["O", 0.9461, 0.921, 0.9213], ["O", 0.8198, 0.2466, 0.7587], ["O", 0.3665, 0.3722, 0.6442], ["Ca", 0.0217, 0.3275, 0.5786], ["O", 0.8877, 0.7706, 0.7093], ["O", 0.5739, 0.2165, 0.901], ["Ca", 0.9108, 0.7884, 0.7902], ["Ca", 0.7056, 0.6757, 0.578], ["Y", 0.3569, 0.0101, 0.5802], ["O", 0.9346, 0.4452, 0.7002], ["Y", 0.8415, 0.3334, 0.9413], ["Ca", 0.1193, 0.6677, 0.9416], ["Y", 0.5887, 0.8018, 0.6296], ["N", 0.6868, 0.9829, 0.6524], ["O", 0.3971, 0.0817, 0.8532], ["O", 0.79, 0.8969, 0.6038], ["Ca", 0.5087, 0.2297, 0.6853], ["Ca", 0.2529, 0.1311, 0.6312], ["Ca", 0.3708, 0.3297, 0.7298], ["Y", 0.4008, 0.044, 0.8108], ["Ca", 0.0217, 0.6617, 0.5809], ["O", 0.2744, 0.4724, 0.7013], ["Ca", 0.1685, 0.9174, 0.6795], ["Ca", 0.1879, 0.7577, 0.7817], ["N", 0.7135, 0.5688, 0.7956], ["Y", 0.1341, 0.9875, 0.9447], ["O", 0.0366, 0.0889, 0.9685], ["O", 0.2264, 0.8013, 0.5562], ["O", 0.6016, 0.7921, 0.5566], ["O", 0.6337, 0.3996, 0.856], ["N", 0.3516, 0.7417, 0.9609]]}, "definitions": "The barrier for holes is the channel's valence edge less the insulator's, and that for electrons is the insulator's conduction edge less the channel's. By our own rule, the glass's valence edge passes over one filled level for every 20 anions, which in oxides usually puts it 0.2 to 0.7 eV under the highest, and with nitrogen can put it further. Its conduction edge passes over up to as many empty levels that are spread over fewer than ten atoms.", "run_times": ["r²SCAN and HSE06 on the channel's crystal (4 atoms): 11 s on 16 vCPUs (Intel Xeon).", "melt, quench and vibrations of the glass with PET-MAD, 6 runs (108 atoms): 2,046 to 4,787 s each on 4 vCPUs (AMD EPYC).", "r²SCAN relaxation of the glass in the DFT code, 6 runs (108 atoms): 193 to 735 s each on 16 vCPUs (Intel Xeon).", "levels of the glass in the DFT code, once with HSE06 and twice with dielectric-dependent PBE0, 6 runs (108 atoms): 384 to 557 s each on 16 vCPUs (Intel Xeon).", "melt and quench of the insulator on the channel with PET-MAD, 10 runs (291 atoms): 634 to 2,072 s each on 16 vCPUs (AMD EPYC, Intel Xeon).", "r²SCAN relaxation of the stack in the DFT code, 10 runs (381 atoms): 616 to 2,050 s each on 16 vCPUs (AMD EPYC, Intel Xeon)."]}